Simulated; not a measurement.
{"formula": "Mo3(PO4)4", "space_group": "P2_1/c", "property": "refractive index and optical absorption", "method": {"name": "r²SCAN+U by independent particles, moved to HSE06's gap, without excitons, local fields, phonons or spin–orbit coupling", "program": "dft", "known_error": "We have no test on magnets, and in our tests on 54 other crystals with direct gaps over 1.2 eV, it missed the refractive index measured below the gap by 3% on average."}, "notes": ["In a magnet one shift for all transitions is crude, and those within an ion's own shell, which colour many such crystals, are missing.", "The onsets share the error of HSE06's gap. In our one test on a magnet of a 4d or 5d metal HSE06's gap was about 2 eV wider than the measured one, and in 44 magnetic insulators of 3d metals it missed by 0.7 eV on average.", "Coordinates of k are in the reciprocal axes of the conventional cell.", "The remaining notes are on the crystal's structure and ground state.", "The gap in r²SCAN+U may be too narrow, but a U on Mo or W can also open a gap in a crystal that is really a metal.", "r²SCAN+U can choose the wrong magnetic order, or give one to a crystal that really has none."], "caution": "Some of these results are doubtful; see the notes after them.", "values": {"refractive_index_at_long_wavelengths": 1.91, "electronic_permittivity": 3.64, "refractive_index_at_589_nm": 2.03, "refractive_index_at_589_nm_by_polarisation": {"at 12° from c": 1.94, "along b": 1.95, "at 15° from a": 2.18}, "birefringence_at_long_wavelengths": 0.115, "birefringence_at_589_nm": 0.235, "abbe_number": null, "onset_of_direct_absorption_at_1_per_μm_eV": 1.82, "onset_above_band_gap_eV": 0.03, "onset_of_direct_absorption_at_10_per_μm_eV": 3.72, "direct_absorption_at_589_nm_per_μm": 3.4, "efficiency_of_an_ideal_solar_cell_0.5_μm_thick_by_direct_absorption_percent": 24.3}, "structure": {"cell": {"a": 8.603, "b": 5.097, "c": 15.588, "beta": 117.56}, "sites": [["Mo", "2a", 0, 0, 0], ["Mo", "4e", 0.3117, 0.0509, 0.2977], ["P", "4e", 0.0367, 0.507, 0.1498], ["P", "4e", 0.4311, 0.0241, 0.1173], ["O", "4e", 0.0121, 0.6646, 0.9395], ["O", "4e", 0.0759, 0.7063, 0.633], ["O", "4e", 0.122, -0.0011, 0.3297], ["O", "4e", 0.1987, 0.0986, 0.7353], ["O", "4e", 0.2501, 0.0656, 0.0312], ["O", "4e", 0.4156, 0.0053, 0.2116], ["O", "4e", 0.4431, 0.7336, 0.3787], ["O", "4e", 0.5004, 0.75, 0.6043]], "relaxed_in": "r²SCAN+U (U = 2.7 eV on Mo)", "starting_structure": "a calculated one from the Alexandria database"}, "ground_state": {"method": "r²SCAN+U", "program": "dft", "energy_above_hull_meV_per_atom": 52, "magnetic_order": "ferromagnetic"}, "notes_on_the_results": {"notes": ["Every transition is moved up by 0.39 eV, which makes the least direct gap 1.82 eV, as in HSE06. The band gap in HSE06 is 1.79 eV, and without phonons nothing is absorbed between the two.", "The transition across r²SCAN+U's least direct gap, at the zone-boundary point k = (0.5, 0, 0), is weak: its Kane energy 2|p|²/m is 0.16 eV, as a mean over polarisations. That is summed over the 2 transitions within about 0.03 eV of the lowest. No transition at that point up to 3.0 eV higher has a mean Kane energy of 1 eV.", "Some polarisation reaches 1 per μm at 1.82 eV, and at 1.91 eV all of them do, a spread of 0.09 eV. The first polarisation lies at 20° from c and the last at 43° from a, 85° apart.", "Up to 9 eV, the mean ε₂, smoothed by 0.1 eV, has peaks of 0.73 at 2.2 eV, 2.8 at 5.9 eV and 2.4 at 7.0 eV.", "Light of 589 nm lies above the direct gap, so the index there is the real part of a complex one, which we haven't tested and which can change fast with the wavelength. The mean index doesn't rise from 656 nm to 486, where it is 2.14 and 1.83, so it has no Abbe number.", "Sunlight (AM1.5G) offers 19.8 mA/cm² above the band gap of 1.79 eV, of which a film 500 nm thick on a mirror, with no reflection at its front, absorbs 17.7. With only the radiative loss of a perfect absorber with that gap, a film's efficiency would be 24.3%.", "HSE06 can hold up moments and open a false gap in a compound of a 4d or 5d metal that is really a metal, as many ruthenates and molybdates are.", "The remaining notes are on the crystal's structure and ground state.", "Learned potentials relaxed some other structures of this formula and put them higher, and DFT didn't calculate them, so one may still be lower."]}, "run_times": {"this_property": ["HSE06 single point with band energies, 2 runs (46 atoms, 18 k-points, bands at 9 k-points, spin-polarised): 65 to 96 s each on 32 vCPUs (AMD EPYC).", "PBEsol+U single point, 2 runs (46 atoms, 6 k-points, spin-polarised): 17 to 18 s each on 4 vCPUs (AMD EPYC).", "PBEsol+U search for the lowest filling of the orbitals (46 atoms, 6 k-points, spin-polarised, light settings): 7.2 min on 4 vCPUs (AMD EPYC).", "r²SCAN+U single point with independent-particle optics (46 atoms, 80 k-points, 40-point k-mesh for the optics, 326 bands, k·p interpolation between the k-points, spin-polarised): 1.9 min on 16 vCPUs (AMD EPYC).", "r²SCAN+U single point with independent-particle optics (46 atoms, 80 k-points, 1 k-point for the optics, 88 empty bands, spin-polarised): 3.3 min on 16 vCPUs (Intel Xeon).", "Together these used 3.3 vCPU-hours."]}}